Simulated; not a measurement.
{"formula": "Ru2B3", "space_group": "P6_3/mmc", "property": "Seebeck coefficient against doping and temperature", "of": {"carriers": "holes"}, "method": {"name": "Boltzmann equation at a constant relaxation time, on r²SCAN's bands with spin–orbit coupling", "program": "The DFT code and BoltzTraP2 26.3.1", "known_error": "In our tests on six undoped semimetals at 300 K, it had the wrong sign in four, and missed the measured coefficients by 9 to 177 μV/K. In later tests with the DFT code on ScAs and WSi₂, whose bands overlap by over 1 eV, it had the right signs, and missed their small coefficients by up to 7 μV/K. Our only test on a doped crystal whose bands overlap by over 0.1 eV in r²SCAN was Cu₃SbSe₄, which is really a semiconductor, and there it missed measured coefficients by up to 340 μV/K. Our checks add no k-points between the lines that a note describes, so a value can occasionally be off by several times what they show, above all where many bands cross near an edge, as in a supercell."}, "notes": ["Each mass is that of one parabolic band with as many holes and the same conductivity or Seebeck coefficient. Those are of the holes alone, and count the undoped crystal's own among them.", "The values without an axis are for grains of all orientations side by side.", "While one sign of carrier conducts, the coefficient depends on how the relaxation time changes with energy, and not on its length. The second set of values has scattering in proportion to the density of states, which in doped crystals missed measurements by more, nearly always falling short, and sometimes had the wrong sign. Among undoped semimetals it had the measured sign in CoSi, NbP, NbAs, TaAs and ScAs, but on r²SCAN's bands not in Fe₂VAl.", "Doping only moves the Fermi level in the static crystal's bands, which is crude at 10²¹ per cm³. Phonon drag and polarons are left out, and whether the crystal can be so doped or so heated isn't calculated."], "caution": "Some of these results are doubtful; see the notes after them.", "structure": {"cell": {"a": 2.91, "c": 12.758}, "sites": [["Ru", "4f", "1/3", "2/3", 0.6399], ["B", "2c", "1/3", "2/3", 0.25], ["B", "4f", "1/3", "2/3", 0.0309]], "relaxed_in": "r²SCAN", "starting_structure": "a measured one from the Crystallography Open Database"}, "values": {"net_doping_per_cm3": [1e+18, 1e+19, 1e+20, 1e+21], "seebeck_coefficient_microvolt_per_K": {"300 K": [2, 2, 2, 2], "600 K": [4, 4, 4, 4], "900 K": [6, 6, 6, 6]}, "seebeck_coefficient_with_scattering_by_density_of_states_microvolt_per_K": {"300 K": [1, 1, 1, -2], "600 K": [2, 2, 1, 1], "900 K": [1, 1, 1, 2]}, "seebeck_coefficient_by_axis_microvolt_per_K": {"a": {"300 K": [1, 1, 1, 1], "600 K": [2, 2, 2, 2], "900 K": [3, 3, 3, 3]}, "c": {"300 K": [5, 5, 5, 5], "600 K": [10, 10, 10, 11], "900 K": [15, 15, 15, 15]}}, "conductivity_over_relaxation_time_1e18_per_ohm_m_s": {"300 K": [490, 490, 490, 500], "600 K": [490, 490, 490, 500], "900 K": [490, 490, 490, 500]}, "conductivity_over_relaxation_time_by_axis_1e18_per_ohm_m_s": {"a": {"300 K": [550, 550, 550, 550], "600 K": [550, 550, 550, 550], "900 K": [550, 550, 550, 550]}, "c": {"300 K": [370, 370, 370, 380], "600 K": [370, 370, 370, 380], "900 K": [370, 370, 370, 390]}}, "undoped_seebeck_coefficient_microvolt_per_K": {"300 K": 2, "600 K": 4, "900 K": 6}, "undoped_seebeck_coefficient_with_scattering_by_density_of_states_microvolt_per_K": {"300 K": 1, "600 K": 2, "900 K": 1}, "undoped_seebeck_coefficient_by_axis_microvolt_per_K": {"a": {"300 K": 1, "600 K": 2, "900 K": 3}, "c": {"300 K": 5, "600 K": 10, "900 K": 15}}, "undoped_conductivity_over_relaxation_time_1e18_per_ohm_m_s": {"300 K": 490, "600 K": 490, "900 K": 490}, "undoped_conductivity_over_relaxation_time_by_axis_1e18_per_ohm_m_s": {"a": {"300 K": 550, "600 K": 550, "900 K": 550}, "c": {"300 K": 370, "600 K": 370, "900 K": 370}}, "undoped_carriers_of_each_sign_per_cm3": {"300 K": 1.1e+22, "600 K": 1.2e+22, "900 K": 1.2e+22}, "fermi_level_below_the_valence_band_top_eV": {"300 K": [0.83, 0.83, 0.83, 0.88], "600 K": [0.83, 0.83, 0.83, 0.88], "900 K": [0.83, 0.83, 0.83, 0.87]}, "conductivity_mass_in_electron_masses": {"300 K": [1.1, 1.1, 1.1, 1.1], "600 K": [1.1, 1.1, 1.1, 1.1], "900 K": [1.1, 1.1, 1.1, 1.1]}, "seebeck_mass_in_electron_masses": {"300 K": [null, null, null, null], "600 K": [0.83, 0.83, 0.84, 0.89], "900 K": [0.84, 0.84, 0.84, 0.86]}, "highest_power_factor_over_relaxation_time_1e10_W_per_m_K2_s": {"300 K": null, "600 K": 0.87, "900 K": 1.7}, "doping_at_that_power_factor_per_cm3": {"300 K": null, "600 K": 1e+21, "900 K": 1e+21}, "seebeck_coefficient_at_that_power_factor_microvolt_per_K": {"300 K": null, "600 K": 4, "900 K": 6}, "overlap_of_these_bands_eV": 2.61}, "ground_state": {"method": "r²SCAN", "program": "dft", "energy_above_hull_meV_per_atom": 0, "magnetic_order": "none"}, "notes_on_the_results": {"notes": ["The undoped crystal's own electrons and holes change the coefficient by 10 μV/K or more up to 10²¹ per cm³ at 300 K, up to 10²¹ at 600 K and up to 10²¹ at 900 K, and the second set's often at heavier doping and lower temperature too. Those values hang on the overlap, and on giving electrons and holes the same relaxation time. r²SCAN can close a real gap.", "The bands have an overlap of 2.61 eV, against an overlap of 2.62 eV without spin–orbit coupling. A narrow gap or an overlap can change much with the method, and these results with it.", "The sums count the calculated bands' states within 1.2 eV of the band edges, with BoltzTraP2's limit on the Fermi function's argument (fd._FD_XMAX) set to 60. For the second set, our script finds the mean squared velocity at each energy in bins of 0.005 meV, on up to eight randomly shifted k-meshes.", "BoltzTraP2 interpolated the bands from 2,515 k-points that symmetry leaves distinct, and misses further points in and around the overlap by about 4 meV. The crystal's lattice planes lie up to 12.8 Å apart, so each k-point near a band edge was put on a line of 12 across the zone, at right angles to those planes. As a check, the sums were repeated with lines of half as many, and with a Fourier series that is smoother from one line to the next, and on a coarser mesh of the interpolated bands, each time with other random shifts. That changes the given tables of Seebeck coefficients and conductivities by 3% or less, with a coefficient's size taken as at least 86 μV/K and at most 500. Any that it changes by over 5%, or doesn't give, is null, as is an axis's coefficient wherever its conductivity is. So is any mass or power factor that rests on one, or itself changes by over 10%, or whose best doping isn't settled.", "If the real crystal has a gap, even HSE06 may leave it too narrow or closed, since the structure was relaxed without one, which can move the bonds that set it.", "The undoped values hang on the overlap, and the coefficient above all on the assumption that electrons and holes have the same relaxation time.", "The highest power factor is sought among the dopings of 10¹⁷ to 10²¹ per cm³ that give the coefficient the carriers' own sign, and leave the Fermi level within 0.5 eV of the overlap. At 600 and 900 K it is still rising at one of those limits. At 600 and 900 K its coefficient is under 100 μV/K in size, so the carriers' own conduction of heat would leave a poor thermoelectric."]}, "run_times": {"this_property": ["r²SCAN+SOC single point with band energies, 4 runs (10 atoms, 784 k-points): from 10 s (bands at 42 k-points) to 24 s (bands at 270 k-points) on 16 vCPUs (AMD EPYC), summing to 76 s.", "r²SCAN+SOC single point with band energies, 7 runs (10 atoms, 784 k-points): from 88 s (bands at 250 k-points) to 4.6 min (bands at 249 k-points) on 4 vCPUs (Intel Xeon), summing to 18 min.", "BoltzTraP2, band interpolation and Boltzmann transport, 2 runs (10 atoms, 15 bands, 2,515 irreducible k-points): 3.9 to 4.1 min each on 16 vCPUs (AMD EPYC).", "BoltzTraP2, band interpolation and Boltzmann transport, 2 runs (10 atoms, 15 bands): 2.2 min (2,515 irreducible k-points) and 3.1 min (2,089 irreducible k-points) on 4 vCPUs (AMD EPYC).", "Together these used 4.0 vCPU-hours."]}}